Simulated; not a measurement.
{"formula": "Hf4NiIr", "space_group": "I422", "property": "Bader charges", "method": {"name": "r²SCAN, with Bader's analysis of the density", "program": "our DFT code", "known_error": "In our tests on over 100 crystals, our DFT code's and VASP's mean charges of an element differed by 0.01 e in the median, and by about 0.3 e at most, in perchlorates, where our DFT code's match a calculation with all the electrons."}, "notes": ["A Bader charge is not an oxidation state: in a salt it's usually smaller, and in an alloy it also counts how the atoms share the space.", "Our own script averages the atoms' charges, and gives any maximum of the density on a bond between two like atoms of a non-metal or metalloid to those atoms.", "Electrons between the atoms, as in an electride, count as an atom's unless the density has a maximum there.", "The values leave out spin–orbit coupling."], "caution": "The crystal's structure or ground state is in some doubt; see the notes after the results.", "structure": {"cell": {"a": 6.424, "c": 5.456}, "sites": [["Hf", "8j", 0.3313, 0.8313, 0.25], ["Ni", "2a", 0, 0, 0], ["Ir", "2b", 0, 0, 0.5]], "relaxed_in": "r²SCAN", "starting_structure": "a calculated one, made by putting other elements into a structure from the Materials Project or the Crystallography Open Database and relaxing it with the learned potential PET-OMat"}, "values": {"mean_charges_e": {"Hf": 1.0, "Ni": -1.49, "Ir": -2.52}, "mean_basin_volumes_Å3": {"Hf": 17.4, "Ni": 17.9, "Ir": 25.1}}, "ground_state": {"method": "r²SCAN", "program": "our DFT code", "energy_above_hull_meV_per_atom": 44, "magnetic_order": "ferromagnetic", "kind_of_order_is_decided_in_this_method": false}, "notes_on_the_results": {"notes": ["The remaining notes are on the crystal's structure and ground state.", "The magnetic order is undecided, since the lowest states are too close to rank with confidence. DFT often gives a metal weak moments that the real one lacks, so this one's may not be real.", "The moments vanish in a run with spin–orbit coupling, so the magnetic order that is given may exist only without it."]}, "run_times": {"this_property": ["Our DFT code, r²SCAN single point with Bader charges (6 atoms, 768 k-points, spin-polarised): 3.1 min on 4 vCPUs (AMD EPYC)."]}}